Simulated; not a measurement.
{"molecule": "Ti(OEt)3", "what": "How triethoxotitanium ionises, takes up an electron and breaks into ions, in the gas", "formula": "C6H15O3Ti", "ligands": {"OEt": "ethoxo"}, "about": "Each species is calculated as one molecule in vacuum, in its lowest form found. Molecules are chosen to fill series, and some have never been made.", "series": ["The ions of M(OEt)3, in the gas", "The ions of TiX3, in the gas", "The ions of TiCl₃₋ₙ(OEt)ₙ, in the gas", "The ions of Ti(OEt)ₙ, in the gas", "Ions by the loss of OEt from M(OEt)3, in the gas", "Ions by the loss of X from TiX3, in the gas", "Ions by the loss of OEt from Ti(OEt)ₙ, in the gas"], "method": {"program": "PySCF 2.15.1, with density fitting. Our own code converges most of its orbitals, by direct minimisation, moves the atoms, and does some of its sums in a faster order.", "structures": "Relaxed in ωB97X-D3(BJ) and def2-TZVP (def2-SVP on C and H past 12 atoms), with core potentials beyond Kr, and with diffuse s and p functions for an anion. Differences of its forces gave the harmonic vibrations. Hirshfeld's charges and spins rest on spherical, spin-restricted Hartree–Fock atoms in their ground configurations, with fractional fillings.", "search": "A neutral's shapes, conformers and spins were searched with the learned potential OrbMol-v2, and then with DFT. Each ion was relaxed in its likely spins, first in def2-SVP, from the neutral's structure, from forms that the potential proposed and, with up to 8 atoms, from stretched and bent ones. It's the lowest form that any start reached, even if its bonds changed. Other isomers weren't searched for, and may lie lower.", "energies": "Differences of single points on those structures, with all electrons and scalar relativity (X2C), in x2c-TZVPPall with diffuse s, p and d functions (on H, x2c-TZVPall with a diffuse s). Each electronic state is the lowest found in ωB97X-D3(BJ), and the other methods start from it. Open shells are unrestricted, and so is a singlet where that was found to lower it. The main method is ωB97M-V, whose VV10 term is added after convergence, and B2GP-PLYP is a double hybrid. Each species has the spin that is lowest in ωB97M-V, unless all three other functionals put another lower. PBE0, and r²SCAN more so, tend to spread a hole or an extra electron too widely, which makes such ions too stable. An anion counts only if it holds its electron, in ωB97M-V and at its own structure, since the energy of one that doesn't depends on the basis.", "shared_terms": "Every method's value includes the same spin–orbit shift, from two-component X2C with Boettger's screening, in a split-valence basis, with 30% exact and 70% non-collinear Slater exchange, whose spin part is scaled where a transition metal's spin would otherwise change. In tests that scaling itself lowered a state by up to 0.14 eV (2% of an ionisation energy), and which states had it isn't recorded. The shift can also miss much of a degenerate level's lowering, which matters most in small radicals of heavy metals. Adiabatic values and thresholds are for 0 K, with the same unscaled zero-point energies. Vertical ones have none. An affinity is positive where the anion lies below the neutral.", "neutrals_whose_search_was_refined_in_PBE0-D3(BJ)_in_dft": ["Ti(OEt)3", "Ti(OEt)2", "OEt"]}, "checks_against_measurements": ["On 24 measured vertical ionisation energies of transition metals' compounds (d⁰ and d¹⁰ halides and oxides, metallocenes and two carbonyls), ωB97M-V is off by a mean of 0.22 eV (2.3%), which passes the limit of 5% that was set beforehand, as do its trends. It had no case like this one, so this counts as unchecked.", "On 23 measured adiabatic ionisation energies of transition metals' compounds (small oxides, carbonyls, Cp compounds and three monofluorides), ωB97M-V is off by a mean of 0.22 eV (2.9%), which passes the limit of 5% that was set beforehand, as do its trends. It had no case like this one, so this counts as unchecked.", "On 36 measured adiabatic electron affinities of transition metals' compounds (mostly oxides and carbonyls, with only two halides), ωB97M-V is off by a mean of 0.20 eV (9.8%), which passes the limit of 12% that was set beforehand, as do its trends. It had no case like this one, so this counts as unchecked.", "On 14 measured vertical detachment energies (two thirds of them of metal halides' closed-shell anions), ωB97M-V is off by a mean of 0.13 eV (2.7%), but that is too few to judge. It gave no value for 1 more. Its mean signed error is -2.0%, and its largest is 0.22 eV. Its differences between related molecules are 17% off, and 5 of the 5 that are clearly not zero have the right sign. The other methods' mean errors are PBE0-D3(BJ) 11.1% on 14, r²SCAN-D4 15.0% on 14, B2GP-PLYP-D3(BJ) 5.4% on 14, CCSD(T) 1.2% on 14.", "On 16 measured thresholds of dissociative ionisation (of halomethanes, three hydrides and three carbonyls), ωB97M-V is off by a mean of 0.25 eV (2.1%), which passes the limit of 3% that was set beforehand, as do its trends. It had no case like this one, so this counts as unchecked.", "Vertical affinities and the other thresholds have no check of their own."], "check_of_the_search": "120 of these molecules, of up to 25 atoms, were drawn at random and calculated again from other starts, with twice the search. Of 63 main-group ones, 59 kept their ionisation energies and adiabatic affinity within 0.05 eV (about 0.5% of an ionisation energy), and in 1 a value changed by over 0.2 eV or only one search found the ion. Of 57 with a transition metal, 54 kept their ionisation energies and adiabatic affinity within 0.05 eV (about 0.5% of an ionisation energy), and in none a value changed by over 0.2 eV or only one search found the ion.", "check_in_a_second_code": "Psi4 1.11 repeated ωB97M-V's single points for 56 small molecules drawn at random, from its own first guess and with no search for the electronic state. Of 99 adiabatic ionisation energies and affinities, 88 agree within 0.02 eV (about 0.2% of an ionisation energy, or 1% of an affinity), and 9 differ by over 0.1 eV. In 8 of those Psi4's total energies are the higher, as they would be if it stopped in a higher state. The median difference is 0.3 meV. ", "doubts": ["Some of these results are doubtful; see the notes after them."], "ionisation": {"vertical_ionisation_energy": {"eV": {"ωB97M-V": 6.92, "PBE0-D3(BJ)": 6.73, "r²SCAN-D4": 6.45, "B2GP-PLYP-D3(BJ)": 6.48}, "agreement": "They agree on its sign, and span 0.47 eV (7% of ωB97M-V's).", "of_which_eV": {"spin–orbit": 0.0}}, "adiabatic_ionisation_energy": {"eV": {"ωB97M-V": 6.59, "PBE0-D3(BJ)": 6.45, "r²SCAN-D4": 6.2, "B2GP-PLYP-D3(BJ)": 6.24}, "agreement": "They agree on its sign, and span 0.39 eV (6% of ωB97M-V's).", "of_which_eV": {"zero-point": 0.05, "spin–orbit": 0.0}}, "the_ion's_relaxation_from_the_neutral's_structure_in_ωB97M-V_eV": -0.37, "the_orbital_that_is_emptied_in_ωB97M-V": {"percent_on": {"Ti 3d": 76, "Ti 4s": 17, "beyond the free atoms' filled and partly filled shells": 5}, "rms_radius_Å": 1.2, "without_that_electron_it_is_a": "singlet"}}, "attachment": {"adiabatic_electron_affinity": {"eV": {"ωB97M-V": 0.12, "PBE0-D3(BJ)": -0.05, "r²SCAN-D4": 0.0, "B2GP-PLYP-D3(BJ)": 0.01}, "agreement": "They leave its sign open, as one is within 0.05 eV of zero, and span 0.17 eV (142% of ωB97M-V's).", "of_which_eV": {"zero-point": 0.08, "spin–orbit": 0.0}}, "anion's_vertical_detachment_energy": {"eV": {"ωB97M-V": 0.22, "PBE0-D3(BJ)": 0.06, "r²SCAN-D4": 0.11, "B2GP-PLYP-D3(BJ)": 0.14}, "agreement": "They agree on its sign, and span 0.16 eV (73% of ωB97M-V's).", "of_which_eV": {"spin–orbit": 0.0}}, "the_extra_electron's_orbital_in_the_relaxed_anion_in_ωB97M-V": {"percent_on": {"Ti 3d": 67, "Ti 4s": 28}, "rms_radius_Å": 1.9, "without_that_electron_it_is_a": "doublet"}, "notes": ["At the neutral's structure, Ti(OEt)3⁻ isn't bound in these calculations, so no vertical affinity is given."]}, "breaking": {"a_threshold_is": "The least energy that an electron has to bring, for two parts at rest in their lowest forms. An ion can appear later than that, since no barrier or rate of breaking is calculated, and attachment happens only at the molecule's resonances, which aren't calculated either. A negative threshold means that the step gives out energy. To break a bond into neutrals or an ion pair, an electron usually has to excite the molecule first, which can take several eV more than the energy given. Only the breaks that are listed were calculated, and another, such as one within a ligand or the loss of H2 or HX, may need less.", "breaks": [{"parts": [{"species": "Ti(OEt)2", "name": "diethoxotitanium", "spins": {"Ti(OEt)2": "triplet", "Ti(OEt)2⁺": "doublet", "Ti(OEt)2⁻": "doublet"}, "in_ωB97M-V_eV": {"adiabatic ionisation energy": 6.23, "adiabatic electron affinity": 0.61}}, {"species": "OEt", "name": "ethoxyl radical", "spins": {"OEt": "doublet", "OEt⁺": "singlet", "OEt⁻": "singlet"}, "in_ωB97M-V_eV": {"adiabatic ionisation energy, to OEt⁺ (rearranged)": 6.28, "adiabatic electron affinity": 1.55}, "notes": ["OEt⁺ has 1 stretched or broken C–H bond (1.89 Å) and 1 new O–H contact at a bonding distance (0.98 Å).", "In the search's def2-SVP, the lowest form with the neutral's bonds is a triplet 3.9 eV higher, which may not be a minimum."]}], "thresholds": [{"bond dissociation energy at 0 K": "Ti(OEt)3 → Ti(OEt)2 + OEt", "eV": {"ωB97M-V": 4.53, "PBE0-D3(BJ)": 4.44, "r²SCAN-D4": 4.55, "B2GP-PLYP-D3(BJ)": 4.65}, "agreement": "They agree on its sign, and span 0.21 eV (5% of ωB97M-V's).", "of_which_eV": {"zero-point": -0.17, "spin–orbit": 0.0}}, {"dissociative ionisation": "e⁻ + Ti(OEt)3 → Ti(OEt)2⁺ + OEt + 2 e⁻", "eV": {"ωB97M-V": 10.76, "PBE0-D3(BJ)": 10.67, "r²SCAN-D4": 10.7, "B2GP-PLYP-D3(BJ)": 10.86}, "agreement": "They agree on its sign, and span 0.19 eV (2% of ωB97M-V's).", "of_which_eV": {"zero-point": -0.14, "spin–orbit": 0.0}, "dissociation_energy_of_Ti(OEt)3⁺_into_these_in_ωB97M-V_eV": 4.17}, {"dissociative ionisation": "e⁻ + Ti(OEt)3 → Ti(OEt)2 + OEt⁺ (rearranged) + 2 e⁻", "eV": {"ωB97M-V": 10.81, "PBE0-D3(BJ)": 10.84, "r²SCAN-D4": 10.99, "B2GP-PLYP-D3(BJ)": 10.94}, "agreement": "They agree on its sign, and span 0.18 eV (2% of ωB97M-V's).", "of_which_eV": {"zero-point": -0.05, "spin–orbit": 0.0}, "dissociation_energy_of_Ti(OEt)3⁺_into_these_in_ωB97M-V_eV": 4.22}, {"dissociative attachment": "e⁻ + Ti(OEt)3 → Ti(OEt)2⁻ + OEt", "eV": {"ωB97M-V": 3.93, "PBE0-D3(BJ)": 4.04, "r²SCAN-D4": 4.19, "B2GP-PLYP-D3(BJ)": 4.24}, "agreement": "They agree on its sign, and span 0.31 eV (8% of ωB97M-V's).", "of_which_eV": {"zero-point": -0.21, "spin–orbit": 0.0}, "dissociation_energy_of_Ti(OEt)3⁻_into_these_in_ωB97M-V_eV": 4.05}, {"dissociative attachment": "e⁻ + Ti(OEt)3 → Ti(OEt)2 + OEt⁻", "eV": {"ωB97M-V": 2.99, "PBE0-D3(BJ)": 2.98, "r²SCAN-D4": 3.05, "B2GP-PLYP-D3(BJ)": 3.04}, "agreement": "They agree on its sign, and span 0.07 eV (2% of ωB97M-V's).", "of_which_eV": {"zero-point": -0.16, "spin–orbit": 0.0}, "dissociation_energy_of_Ti(OEt)3⁻_into_these_in_ωB97M-V_eV": 3.11}, {"ion pair": "e⁻ + Ti(OEt)3 → Ti(OEt)2⁺ + OEt⁻ + e⁻", "eV": {"ωB97M-V": 9.22, "PBE0-D3(BJ)": 9.21, "r²SCAN-D4": 9.21, "B2GP-PLYP-D3(BJ)": 9.25}, "agreement": "They agree on its sign, and span 0.04 eV (0% of ωB97M-V's).", "of_which_eV": {"zero-point": -0.14, "spin–orbit": 0.0}}]}], "notes": ["In ωB97M-V the lowest dissociative ionisation here is e⁻ + Ti(OEt)3 → Ti(OEt)2⁺ + OEt + 2 e⁻, at 10.76 eV. It's the lowest in the other methods too.", "In ωB97M-V the lowest dissociative attachment here is e⁻ + Ti(OEt)3 → Ti(OEt)2 + OEt⁻, at 2.99 eV. It's the lowest in the other methods too."]}, "structures": [{"species": "Ti(OEt)3", "spin": "doublet", "⟨S²⟩_in_ωB97M-V": 0.75, "in_ωB97X-D3(BJ)": {"parts": [{"part": "Ti", "count": 1, "Hirshfeld_charge_e": 0.57, "Hirshfeld_spin": 0.98}, {"part": "OEt", "count": 3, "distances_Å": {"Ti–O": 1.801}, "Hirshfeld_charge_e": -0.19, "Hirshfeld_spin": 0.01}], "angles_degrees": {"O–Ti–O": [119, 120, 121]}, "zero_point_energy_eV": 5.757, "atoms_Å": "Ti 0.000 0.000 0.000; C 0.117 2.529 -2.776; C -0.095 2.874 -1.309; O -0.079 1.727 -0.502; H 0.101 3.438 -3.399; H 1.088 2.027 -2.918; H -0.674 1.849 -3.132; H 0.694 3.567 -0.962; H -1.062 3.393 -1.174; C -0.166 -1.505 -3.663; C 0.054 -2.194 -2.323; O 0.025 -1.277 -1.265; H 0.615 -0.749 -3.842; H -1.144 -0.999 -3.681; H -0.139 -2.236 -4.487; H 1.028 -2.717 -2.320; H -0.724 -2.962 -2.157; C 0.323 1.148 3.568; C 0.193 -0.308 3.142; O 0.092 -0.432 1.750; H 1.222 1.602 3.121; H -0.553 1.728 3.237; H 0.401 1.230 4.665; H -0.701 -0.763 3.608; H 1.067 -0.888 3.492"}}, {"species": "Ti(OEt)3⁺", "spin": "singlet", "spins_relaxed": ["singlet", "triplet"], "starts_relaxed": {"by the learned potential": 40, "by DFT": 4}, "in_ωB97X-D3(BJ)": {"parts": [{"part": "Ti", "count": 1, "Hirshfeld_charge_e": 0.93}, {"part": "OEt", "count": 3, "distances_Å": {"Ti–O": 1.729}, "Hirshfeld_charge_e": 0.02}], "angles_degrees": {"O–Ti–O": [115]}, "zero_point_energy_eV": 5.803, "atoms_Å": "Ti 0.000 0.000 0.000; C -1.388 3.202 0.847; C -0.734 2.955 -0.496; O -0.261 1.600 -0.599; H -1.736 4.245 0.901; H -2.261 2.545 0.989; H -0.678 3.037 1.673; H -1.432 3.108 -1.333; H 0.142 3.603 -0.654; C -1.819 -0.669 -3.022; C -1.197 -1.787 -2.211; O -0.530 -1.270 -1.046; H -1.055 0.045 -3.368; H -2.575 -0.126 -2.434; H -2.318 -1.090 -3.908; H -0.437 -2.339 -2.785; H -1.947 -2.506 -1.850; C -1.777 -2.100 2.321; C -0.981 -0.898 2.786; O -0.362 -0.228 1.674; H -2.586 -1.799 1.637; H -1.131 -2.832 1.811; H -2.235 -2.597 3.190; H -0.167 -1.181 3.470; H -1.613 -0.151 3.291"}}, {"species": "Ti(OEt)3⁻", "spin": "singlet", "spins_relaxed": ["singlet", "triplet"], "electronic_energies_of_other_low_spins_over_this_one_eV": {"triplet": {"ωB97M-V": 0.28, "PBE0-D3(BJ)": 0.11, "r²SCAN-D4": 0.26, "B2GP-PLYP-D3(BJ)": 0.31}}, "starts_relaxed": {"by the learned potential": 72, "by DFT": 6}, "in_ωB97X-D3(BJ)": {"parts": [{"part": "Ti", "count": 1, "Hirshfeld_charge_e": 0.11}, {"part": "OEt", "count": 1, "distances_Å": {"Ti–O": 1.841}, "Hirshfeld_charge_e": -0.36}, {"part": "OEt", "count": 1, "distances_Å": {"Ti–O": 1.859}, "Hirshfeld_charge_e": -0.37}, {"part": "OEt", "count": 1, "distances_Å": {"Ti–O": 1.869}, "Hirshfeld_charge_e": -0.38}], "angles_degrees": {"O–Ti–O": [118, 119, 122]}, "zero_point_energy_eV": 5.677, "atoms_Å": "Ti 0.000 0.000 0.000; C 1.870 2.485 -2.425; C 1.572 2.638 -0.934; O 0.890 1.555 -0.426; H 2.476 1.581 -2.599; H 2.418 3.361 -2.817; H 0.931 2.373 -2.990; H 2.531 2.781 -0.389; H 0.986 3.571 -0.779; C 0.167 -0.946 -3.592; C -0.469 -1.845 -2.531; O -0.410 -1.295 -1.268; H 1.226 -0.762 -3.347; H -0.345 0.030 -3.616; H 0.108 -1.403 -4.597; H 0.043 -2.833 -2.547; H -1.526 -2.042 -2.817; C 0.239 1.542 3.162; C -0.481 0.196 3.062; O -0.510 -0.301 1.773; H -0.258 2.286 2.518; H 0.248 1.916 4.202; H 1.278 1.443 2.807; H -1.517 0.314 3.451; H 0.022 -0.529 3.741"}}], "notes_on_the_results": {"doubts": ["In the reference determinant of B2GP-PLYP-D3(BJ), Ti(OEt)2⁻ is a mixture of spins (⟨S²⟩ is 1.05, against 0.75 for a pure doublet), which makes B2GP-PLYP-D3(BJ) less sure.", "OEt keeps 1 imaginary mode, of up to 64i cm⁻¹, which pushing the atoms that way didn't remove."]}, "run_times": ["ωB97X-D3(BJ) relaxations of a neutral species, with its vibrations, and its single points in four functionals and with spin–orbit coupling, and its ions at that structure, its Hartree–Fock orbitals and its dipole in small fields, in PySCF (25 atoms): 2,014 s on 16 vCPUs (AMD EPYC).", "search over the ions' shapes, conformers and spins, with the learned potential OrbMol-v2, 3 runs (8 to 25 atoms): 68 to 203 s each on 4 vCPUs (AMD EPYC, Intel Xeon).", "ωB97X-D3(BJ) relaxations of a cation, with its vibrations, and its single points in four functionals and with spin–orbit coupling, in PySCF (25 atoms): 1,287 s on 16 vCPUs (AMD EPYC).", "ωB97X-D3(BJ) relaxations of an anion, with its vibrations, and its single points in four functionals and with spin–orbit coupling, in PySCF (25 atoms): 3,215 s on 16 vCPUs (AMD EPYC).", "ωB97X-D3(BJ) relaxations of a neutral species, with its vibrations, and its single points in four functionals and with spin–orbit coupling, and its ions at that structure, its Hartree–Fock orbitals and its dipole in small fields, in PySCF (17 atoms): 1,161 s on 8 vCPUs (Intel Xeon).", "ωB97X-D3(BJ) relaxations of a cation, with its vibrations, and its single points in four functionals and with spin–orbit coupling, in PySCF (17 atoms): 1,193 s on 8 vCPUs (AMD EPYC).", "ωB97X-D3(BJ) relaxations of an anion, with its vibrations, and its single points in four functionals and with spin–orbit coupling, in PySCF (17 atoms): 2,042 s on 8 vCPUs (AMD EPYC).", "ωB97X-D3(BJ) relaxations of a neutral species, with its vibrations, and its single points in four functionals and with spin–orbit coupling, and its ions at that structure, its Hartree–Fock orbitals and its dipole in small fields, in PySCF (8 atoms): 363 s on 4 vCPUs (AMD EPYC).", "ωB97X-D3(BJ) relaxations of a cation, with its vibrations, and its single points in four functionals and with spin–orbit coupling, in PySCF (8 atoms): 271 s on 4 vCPUs (AMD EPYC).", "ωB97X-D3(BJ) relaxations of an anion, with its vibrations, and its single points in four functionals and with spin–orbit coupling, in PySCF (8 atoms): 289 s on 4 vCPUs (AMD EPYC)."]}